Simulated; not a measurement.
{"formula": "TiCu3", "space_group": "Pmmn", "property": "Bader charges", "method": {"name": "r²SCAN, with Bader's analysis of the density", "program": "our DFT code", "known_error": "In our tests on over 100 crystals, our DFT code's and VASP's mean charges of an element differed by 0.01 e in the median, and by about 0.3 e at most, in perchlorates, where our DFT code's match a calculation with all the electrons."}, "notes": ["A Bader charge is not an oxidation state: in a salt it's usually smaller, and in an alloy it also counts how the atoms share the space.", "Our own script averages the atoms' charges, and gives any maximum of the density on a bond between two like atoms of a non-metal or metalloid to those atoms.", "Electrons between the atoms, as in an electride, count as an atom's unless the density has a maximum there."], "values": {"mean_charges_e": {"Ti": 1.43, "Cu": -0.48}, "mean_basin_volumes_Å3": {"Ti": 9.8, "Cu": 13.5}}, "structure": {"origin_choice": 2, "cell": {"a": 4.273, "b": 5.374, "c": 4.389}, "sites": [["Ti", "2a", 0.25, 0.25, 0.1598], ["Cu", "2b", 0.25, 0.75, 0.182], ["Cu", "4e", 0.25, 0.5035, 0.6667]], "relaxed_in": "r²SCAN", "starting_structure": "a calculated one from the Materials Project"}, "ground_state": {"method": "r²SCAN", "program": "our DFT code", "energy_above_hull_meV_per_atom": 7, "magnetic_order": "none"}, "run_times": {"this_property": ["Our DFT code, r²SCAN single point with Bader charges (8 atoms, 882 k-points): 16 s on 4 vCPUs (AMD EPYC)."]}}